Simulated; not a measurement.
{"formula": "PbLa2I2", "space_group": "P-3m1", "property": "refractive index and optical absorption", "method": {"name": "r²SCAN with spin–orbit coupling, by independent particles, with the shift that would give HSE06's gap without the coupling, and without excitons, local fields or phonons", "program": "dft", "known_error": "In our tests it missed 15 measured gaps of compounds of Tl, Pb or Bi by 0.4 eV on average, mostly too low, and eight refractive indices were 4% too high."}, "notes": ["Each transition is smeared by 0.1 eV, which limits how well an onset is placed.", "Local fields would lower the index and the absorption most for light polarised perpendicular to its layers. In our tests on four layered semiconductors, that index less the one within the layers was 0.2 to 0.6 too high, so a large birefringence may be half the real one, and a small one many times too small or of the wrong sign. r²SCAN misplaces the f levels of La, so the transitions from or to them are unreliable.", "In our tests on five halides of Tl or Pb, HSE06's gap with the coupling was 0.4 to 1.0 eV narrower than the measured one.", "The remaining notes are on the crystal's structure and ground state.", "The ground state's two gaps alone don't show whether spin–orbit coupling has inverted the bands.", "Without spin–orbit coupling, the gap in r²SCAN+rVV10 of a compound of Pb, Bi or Po can be far wider than the real one, as it is in PbTe and Bi₂Te₃.", "With spin–orbit coupling a gap in r²SCAN+rVV10 is usually too narrow, unless the bands are inverted, so it needn't be nearer the real one than the gap without."], "structure": {"cell": {"a": 4.645, "c": 10.861}, "sites": [["Pb", "1a", 0, 0, 0], ["La", "2d", "1/3", "2/3", 0.1666], ["I", "2d", "1/3", "2/3", 0.6537]], "relaxed_in": "r²SCAN+rVV10", "starting_structure": "a calculated one from the Open Quantum Materials Database"}, "values": {"refractive_index_at_long_wavelengths": 3.64, "electronic_permittivity": 13.3, "refractive_index_at_589_nm": 2.68, "refractive_index_at_589_nm_by_polarisation": {"across c": 2.38, "along c": 3.19}, "birefringence_at_long_wavelengths": 0.92, "birefringence_at_589_nm": 0.811, "abbe_number": null, "onset_of_direct_absorption_at_1_per_μm_eV": 0.55, "onset_above_band_gap_eV": 0.39, "onset_of_direct_absorption_at_10_per_μm_eV": 0.73, "direct_absorption_at_589_nm_per_μm": 20, "efficiency_of_an_ideal_solar_cell_0.5_μm_thick_by_direct_absorption_percent": 0.7}, "ground_state": {"method": "r²SCAN+rVV10", "program": "dft", "energy_above_hull_meV_per_atom": 0, "magnetic_order": "none"}, "notes_on_the_results": {"notes": ["Every transition is moved up by 0.12 eV, which without the coupling would make the least direct gap 0.70 eV, as in HSE06. The coupling narrows r²SCAN's least direct gap by 0.15 eV, to 0.44 eV, which the shift makes 0.55 eV. It narrows r²SCAN's band gap by 0.29 eV, and the same change turns the 0.45 eV in HSE06 into 0.16 eV.", "Some polarisation reaches 1 per μm at 0.55 eV, and at 0.67 eV all of them do, a spread of 0.12 eV. By axis, it is first reached at 0.55 eV across c and 0.67 eV along c.", "Up to 8 eV, the mean ε₂, smoothed by 0.1 eV, has peaks of 11 at 0.8 eV, 6.7 at 4.3 eV and 7.4 at 5.4 eV.", "Light of 589 nm lies above the direct gap, so the index there is the real part of a complex one, which we haven't tested and which can change fast with the wavelength. The mean index doesn't rise from 656 nm to 486, where it is 2.63 and 2.47, so it has no Abbe number.", "Sunlight (AM1.5G) offers 69.0 mA/cm² above the band gap of 0.16 eV, of which a film 500 nm thick on a mirror, with no reflection at its front, absorbs 64.5 by direct transitions. With only the radiative loss of a perfect absorber with that gap, a film's efficiency would be 0.7%.", "Without the coupling, by the same functional and shift, absorption would reach 1 per μm at 0.70 eV, which is 0.25 eV above its band gap of 0.45 eV; the spread between polarisations would be 0.39 eV; at 589 nm the absorption would be 20 per μm and the index 2.52; a film's efficiency would be 11.1%."]}, "run_times": {"this_property": ["r²SCAN single point, 2 runs (5 atoms): 8 s (75 k-points) and 13 s (243 k-points) on 4 vCPUs (Intel Xeon).", "r²SCAN single point with band energies, 2 runs (5 atoms, 144 k-points): 5 s (bands at 8 k-points) and 8 s (bands at 70 k-points) on 4 vCPUs (AMD EPYC).", "HSE06 single point (5 atoms, 72 k-points): 12 s on 16 vCPUs (AMD EPYC).", "r²SCAN+SOC single point with band energies (5 atoms, 72 k-points, with a search for the band edges over many further k-points): 8 s on 16 vCPUs (AMD EPYC).", "r²SCAN+SOC ground state and band symmetries (5 atoms, 144 k-points): 26 s on 16 vCPUs (AMD EPYC).", "r²SCAN+SOC single point with independent-particle optics (5 atoms, 243 k-points, 6,561-point k-mesh for the optics, 188 bands): 3.3 min on 16 vCPUs (AMD EPYC).", "r²SCAN single point with independent-particle optics (5 atoms, 243 k-points, 6,561-point k-mesh for the optics, 94 bands): 24 s on 16 vCPUs (AMD EPYC).", "r²SCAN single point with independent-particle optics (5 atoms, 243 k-points, 94 bands, k·p interpolation between the k-points): 59 s on 4 vCPUs (Intel Xeon).", "Together these used 77 vCPU-minutes."]}}